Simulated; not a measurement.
{"formula": "AgBO2", "space_group": "I-42d", "property": "shifts of the vibrations at Γ with pressure", "method": {"name": "harmonic modes at Γ, from force constants by perturbation theory in r²SCAN, in cells with 2% less and more volume, with the shape and atoms relaxed", "program": "The DFT code, with our own scripts for the modes and their slopes", "known_error": "In our tests on 14 insulators without moments, half of 62 measured slopes, all under 10 cm⁻¹ per GPa, were met within 0.4, and nine in ten within 1.1."}, "notes": ["A Grüneisen parameter is −d ln ν/d ln V, and a slope is that times the frequency over the bulk modulus, both at zero pressure and 0 K.", "In our tests, two codes' Grüneisen parameters differed by up to 0.15 for lines above 170 cm⁻¹, and mostly by up to 0.4 for those from 90 to 150, and none under 90 was compared. For a line near 90 cm⁻¹ that pressure softens fast, they were −5.9 and −4.4.", "Polar modes are taken at their transverse frequencies.", "The remaining notes are on the crystal's structure and ground state.", "r²SCAN puts Cu's and Ag's filled d levels too high, so such a compound's gap is typically 0.8 to 1.5 eV too narrow, and can close."], "caution": "The crystal's structure or ground state is in some doubt; see the notes after the results.", "structure": {"cell": {"a": 4.671, "c": 6.761}, "sites": [["Ag", "4a", 0, 0, 0], ["B", "4b", 0, 0, 0.5], ["O", "8d", 0.4108, 0.25, 0.125]], "relaxed_in": "r²SCAN", "starting_structure": "a guess, made by putting other elements into a known structure and scaling its cell"}, "values": {"highest_mode_slope_cm-1_per_GPa": 5.0, "highest_mode_gruneisen_parameter": 1.08, "least_gruneisen_parameter_of_modes_from_50_cm-1": 0.72, "modes": [{"frequency_cm-1": 108, "symmetry": "E", "allowed_in": "Raman and infrared", "gruneisen_parameter": 0.9, "slope_cm-1_per_GPa": 0.5, "kinetic_energy_and_motion": "Ag 88%"}, {"frequency_cm-1": 120, "symmetry": "B1", "allowed_in": "Raman", "gruneisen_parameter": 2.6, "slope_cm-1_per_GPa": 1.5, "kinetic_energy_and_motion": "Ag 100%"}, {"frequency_cm-1": 158, "symmetry": "B2", "allowed_in": "Raman and infrared", "gruneisen_parameter": 3.0, "slope_cm-1_per_GPa": 2.2, "kinetic_energy_and_motion": "O 56%, Ag 28%, B 15%"}, {"frequency_cm-1": 197, "symmetry": "E", "allowed_in": "Raman and infrared", "gruneisen_parameter": 2.88, "slope_cm-1_per_GPa": 2.7, "kinetic_energy_and_motion": "O 57%, Ag 28%, B 15%"}, {"frequency_cm-1": 262, "symmetry": "E", "allowed_in": "Raman and infrared", "gruneisen_parameter": 1.61, "slope_cm-1_per_GPa": 2.0, "kinetic_energy_and_motion": "O 86%"}, {"frequency_cm-1": 428, "symmetry": "A1", "allowed_in": "Raman", "gruneisen_parameter": 1.45, "slope_cm-1_per_GPa": 3.0, "kinetic_energy_and_motion": "O 100%"}, {"frequency_cm-1": 444, "symmetry": "A2", "allowed_in": "neither Raman nor infrared", "gruneisen_parameter": 0.72, "slope_cm-1_per_GPa": 1.5, "kinetic_energy_and_motion": "O 100%"}, {"frequency_cm-1": 538, "symmetry": "B1", "allowed_in": "Raman", "gruneisen_parameter": 1.38, "slope_cm-1_per_GPa": 3.6, "kinetic_energy_and_motion": "O 98%"}, {"frequency_cm-1": 570, "symmetry": "B2", "allowed_in": "Raman and infrared", "gruneisen_parameter": 0.73, "slope_cm-1_per_GPa": 2.0, "kinetic_energy_and_motion": "B 50%, O 50%"}, {"frequency_cm-1": 641, "symmetry": "E", "allowed_in": "Raman and infrared", "gruneisen_parameter": 1.05, "slope_cm-1_per_GPa": 3.2, "kinetic_energy_and_motion": "B 60%, O 40%"}, {"frequency_cm-1": 731, "symmetry": "B2", "allowed_in": "Raman and infrared", "gruneisen_parameter": 2.52, "slope_cm-1_per_GPa": 8.8, "kinetic_energy_and_motion": "O 73%, B 27%; stretches B–O"}, {"frequency_cm-1": 738, "symmetry": "E", "allowed_in": "Raman and infrared", "gruneisen_parameter": 2.49, "slope_cm-1_per_GPa": 8.8, "kinetic_energy_and_motion": "O 75%, B 25%; stretches B–O"}, {"frequency_cm-1": 835, "symmetry": "B1", "allowed_in": "Raman", "gruneisen_parameter": 1.02, "slope_cm-1_per_GPa": 4.1, "kinetic_energy_and_motion": "B 99%; stretches B–O"}, {"frequency_cm-1": 843, "symmetry": "E", "allowed_in": "Raman and infrared", "gruneisen_parameter": 1.15, "slope_cm-1_per_GPa": 4.6, "kinetic_energy_and_motion": "B 92%; stretches B–O"}, {"frequency_cm-1": 965, "symmetry": "A2", "allowed_in": "neither Raman nor infrared", "gruneisen_parameter": 1.08, "slope_cm-1_per_GPa": 5.0, "kinetic_energy_and_motion": "O 100%; stretches B–O"}], "bulk_modulus_GPa": 209, "percent_change_of_axes_for_1_percent_of_volume": {"a": 0.3, "c": 0.4}}, "ground_state": {"method": "r²SCAN", "program": "dft", "energy_above_hull_meV_per_atom": 133, "magnetic_order": "none"}, "notes_on_the_results": {"notes": ["A separate calculation of its harmonic spectrum, by frozen waves, found no imaginary mode at its own wavevectors.", "The remaining notes are on the crystal's structure and ground state.", "The crystal's relaxation moved far from the starting structure.", "Another structure of this formula, one from the Materials Project in space group Pbcn, lies 133 meV per atom below the crystal."]}, "run_times": {"this_property": ["r²SCAN relaxation in a fixed cell, 5 runs (8 atoms, 8×8×8 k-mesh): from 11 s (1 step) to 19 s (3 steps) on 4 vCPUs (AMD EPYC), summing to 73 s.", "r²SCAN DFPT Γ-point phonons with their ground state, 3 runs (8 atoms, 200 k-points): 7 to 24 s each on 16 vCPUs, summing to 53 s.", "Together these used 19 vCPU-minutes."]}}